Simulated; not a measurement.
{"formula": "Pt5GeSi", "space_group": "P4/mmm", "property": "relaxed structure and formation energy", "method": {"name": "r²SCAN", "program": "our DFT code", "known_error": "On alloys and other crystals with few anions or none in our tests, it missed measured formation enthalpies by 0.05 eV per atom and volumes by 1.5% on average. Its competing phases and elements may have used any of our builds. Put on one zero, their energies agreed within 0.13 meV per atom in nine of ten, but about one magnetic run in fifty ended in another state."}, "notes": ["A learned potential took the relaxation's first steps, and DFT finished it. No distortion of lower symmetry was looked for, except any that an order of spins or orbitals brings, so the crystal may be unstable against one.", "The values with spin–orbit coupling rest on a further run, with no atom moved. All the others leave it out. In our tests on six compounds, our DFT code and VASP differed by 0.01 eV per atom on average in the coupling's effect on the formation energy.", "The hull is built from a list of measured and predicted phases of these elements, in the same method. Most of those were relaxed by a learned potential and then loosely by DFT, which in a few left the potential's cell as it was.", "In our tests the cohesive energies of 22 transition metals missed by 0.4 eV per atom on average, and a compound carries its elements' errors in proportion.", "The states at the Fermi level are averaged over about 0.1 eV.", "A label such as Pt1 counts that element's sites, in the structure's order.", "The formation energy is relative to fcc Pt, diamond Ge and diamond Si.", "Our list of phases has no other structure of this formula, so none was compared."], "values": {"formation_energy_eV_per_atom": -0.463, "energy_above_hull_meV_per_atom": 65, "cohesive_energy_eV_per_atom": 5.74, "band_gap_eV": 0.0, "states_at_fermi_level_per_eV_per_atom": 0.12, "unenhanced_sommerfeld_coefficient_mJ_per_K2_per_mol_of_atoms": 0.28, "density_g_per_cm3": 16.67, "volume_Å3_per_atom": 15.32, "magnetic_order": "none", "formation_energy_with_spin_orbit_eV_per_atom": -0.418, "band_gap_with_spin_orbit_eV": 0.0, "states_at_fermi_level_with_spin_orbit_per_eV_per_atom": 0.13, "dimensions_of_bonding": 3, "is_polar": false, "nearest_neighbours_Å": {"Pt–Si": 2.44, "Pt–Ge": 2.77}, "neighbours": {"Pt1": "4 Ge at 2.77 Å and 8 Pt at 2.82 Å [cuboctahedron]", "Pt2": "2 Si at 2.44 Å (106° apart), 7 Pt (4 at 2.77, 2 at 2.82 and 1 at 2.92 Å) and 2 Ge at 2.82 Å", "Ge": "12 Pt (4 at 2.77 and 8 at 2.82 Å) [cuboctahedron]", "Si": "8 Pt at 2.44 Å [cube]"}, "shortest_distances_of_other_pairs_Å": {"Ge–Ge": 3.92, "Si–Si": 3.92}, "lowest_mixture_of_other_formulas": [{"formula": "Pt5Si2", "space_group": "I4/m", "share_of_atoms": 0.5, "formation_energy_eV_per_atom": -0.69, "structure_is_from": "our own calculations"}, {"formula": "Pt2Ge", "space_group": "I4/mmm", "share_of_atoms": 0.429, "formation_energy_eV_per_atom": -0.428, "structure_is_by_analogy": true}, {"formula": "Pt", "share_of_atoms": 0.071}], "energy_above_that_mixture_meV_per_atom": 65}, "structure": {"cell": {"a": 3.916, "c": 6.993}, "sites": [["Pt", "1a", 0, 0, 0], ["Pt", "4i", 0, 0.5, 0.2909], ["Ge", "1c", 0.5, 0.5, 0], ["Si", "1b", 0, 0, 0.5]], "relaxed_in": "r²SCAN", "before_relaxation": {"source": "a calculated one from the Alexandria database", "space_group": "P4/mmm", "cell": {"a": 3.949, "c": 7.059}, "sites": [["Pt", "1a", 0, 0, 0], ["Pt", "4i", 0, 0.5, 0.2915], ["Ge", "1c", 0.5, 0.5, 0], ["Si", "1b", 0, 0, 0.5]]}}, "notes_on_the_results": {"notes": ["The relaxed crystal is itself among the listed phases, one built by analogy with a form of Pt₅SnSi.", "No lower state came from starting with parallel spins.", "Its electrons could fill whole bands, but these overlap the next by at least 0.91 eV."]}, "run_times": {"relaxation_and_ground_state": ["The learned potential PET-MAD, first guess at the structure, which DFT may not use (7 atoms): 9 s on 4 vCPUs (AMD EPYC).", "Our DFT code, r²SCAN single point, 5 runs (7 atoms): from 8 s (294 k-points, light settings) to 15 s (810 k-points) on 4 vCPUs (Intel Xeon), summing to 60 s.", "Our DFT code, r²SCAN relaxation (7 atoms, 384 k-points, 6 steps): 18 s on 4 vCPUs (Intel Xeon).", "Our DFT code, r²SCAN single point with band energies (7 atoms, 392 k-points, bands at 205 k-points): 24 s on 4 vCPUs (Intel Xeon).", "Our DFT code, r²SCAN single point with density of states (7 atoms, 216 k-points, 1,728-point k-mesh for the density of states): 19 s on 4 vCPUs (Intel Xeon).", "Our DFT code, r²SCAN+SOC single point with density of states (7 atoms, 216 k-points, 1,728-point k-mesh for the density of states): 22 s on 16 vCPUs (Intel Xeon).", "Together these used 15 vCPU-minutes."]}}